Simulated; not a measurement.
{"formula": "FeIr3", "space_group": "Pmmn", "property": "Mössbauer parameters", "of": {"nucleus": "193Ir"}, "method": {"name": "r²SCAN", "program": "dft", "known_error": "These runs use the DFT code's usual PAW data, as the ground state did."}, "notes": ["The hyperfine field rests on the calculated magnetic order, leaves out its orbital and dipolar parts, which can be as large, and isn't given as a value. It has hardly been tested at this nucleus, and may be several times off.", "Spin–orbit coupling is left out, which can move the gradients at and beside Ir. In our tests it moved some heavy elements' by next to nothing, and Bi's in Bi₂Se₃ by over half.", "The gradients are those of the magnetic state, whose order, uneven filling of the orbitals or slight distortion can give a site a gradient or an asymmetry that the structure's symmetry forbids.", "A range runs over a site's atoms, which the magnetic state makes differ.", "The line was fitted to shifts from −2.26 to +0.26 mm/s, so one outside that range may be further off.", "The remaining notes are on the crystal's structure and ground state.", "r²SCAN puts the magnetic metals Cr, Fe and Co too low in energy beside many of their compounds, so one that has been made can seem unstable, most of all where that element is among its competing phases.", "r²SCAN can give a metal moments that are too large, or that the real one lacks, and can choose the wrong order."], "caution": "The crystal's structure or ground state is in some doubt; see the notes after the results.", "values": {"sites": {"Ir1": {"isomer_shift_mm_per_s": 0.31, "quadrupole_splitting_mm_per_s": {"from": -0.68, "to": -0.57}, "Vzz_1e21_V_per_m2": {"from": -4.24, "to": -3.7}, "asymmetry": {"from": 0.09, "to": 0.45}, "Vzz_axis": "along a", "contact_hyperfine_field_T": null}, "Ir2": {"isomer_shift_mm_per_s": {"from": 0.29, "to": 0.31}, "quadrupole_splitting_mm_per_s": {"from": 0.44, "to": 0.77}, "Vzz_1e21_V_per_m2": {"from": 2.76, "to": 4.64}, "asymmetry": {"from": 0.36, "to": 0.69}, "Vzz_axis": "at 51° to its shortest bond (to Ir)", "contact_hyperfine_field_T": null}}, "mean_isomer_shift_mm_per_s": 0.3}, "structure": {"origin_choice": 2, "cell": {"a": 4.351, "b": 5.42, "c": 4.663}, "sites": [["Fe", "2a", 0.25, 0.25, 0.1674], ["Ir", "2b", 0.25, 0.75, 0.1631], ["Ir", "4e", 0.25, 0.5009, 0.668]], "relaxed_in": "r²SCAN", "starting_structure": "a calculated one from the Open Quantum Materials Database"}, "ground_state": {"method": "r²SCAN", "program": "dft", "energy_above_hull_meV_per_atom": 46, "magnetic_order": "antiferromagnetic"}, "notes_on_the_results": {"notes": ["The parameters are for atoms at rest. Velocities are for the γ ray of 73 keV. The splitting has the sign of eQVzz, for the ground level's tabulated quadrupole moment Q of +751 mb (Stone, IAEA, INDC(NDS)-0833, 2021). A site's number counts its element's sites in the structure's order.", "At Ir1 the calculation gives a contact hyperfine field of size 0.0 to 63.9 T.", "At Ir2 the calculation gives a contact hyperfine field of size 20.8 to 49.9 T.", "By Löwdin's projections in the DFT code, Ir1's d orbitals hold 7.92 electrons, and dxy + dx²−y² − (dxz + dyz)/2 − dz² is −0.03, with z along the axis of Vzz; Ir2's d orbitals hold 7.95 electrons, and dxy + dx²−y² − (dxz + dyz)/2 − dz² is +0.02, with z along the axis of Vzz. These counts move charge from anions to cations, so they compare only between sites with like neighbours, and to about 0.03 electron. A positive imbalance makes Vzz more positive, but uneven p orbitals, which aren't counted, often outweigh it.", "The isomer shift is against Ir metal, from the density at the nucleus by a straight line that is fitted to the measured shifts of 7 sites. So few sites make the known error itself unsure, and five of them are complex ions, which we calculated in salts of our own choice.", "The remaining notes are on the crystal's structure and ground state.", "In its magnetic order, a distortion shifts atoms by up to 0.01 Å, which is averaged out in the structure that is given."]}, "run_times": {"this_property": ["r²SCAN single point with electric field gradients (32 atoms, 216 k-points, spin-polarised): 7.1 min on 16 vCPUs (Intel Xeon).", "r²SCAN single point with electric field gradients on a coarser k-mesh as a check (32 atoms, 120 k-points, spin-polarised): 3.4 min on 16 vCPUs (Intel Xeon).", "r²SCAN single point (32 atoms, 216 k-points, spin-polarised): 2.8 min on 16 vCPUs (AMD EPYC).", "Together these used 3.6 vCPU-hours."]}}